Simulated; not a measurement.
{"material": "amorphous Hf₅₄Zr₃₃Al₁₃ oxide", "family": "amorphous high-κ oxides", "design": {"base": "Hf", "second": "Al", "second_percent": 13, "third": "Zr", "third_percent": 33, "fourth": null, "fourth_percent": 0, "nitrogen": 0}, "nominal_atomic_percent": {"Al": 4.43, "Hf": 18.4, "O": 65.93, "Zr": 11.24}, "method": "One cell of this glass, which learned potentials quenched from the melt and DFT then relaxed. One cell's values scatter about the glass's. Springs kept the hot anions from pairing. So fast a quench leaves more disorder than a real glass has, and the composition may really crystallise or unmix. VASP then calculated the cells in r²SCAN+rVV10 at one k-point, without spin. A cell counts as relaxed if no force is over 0.15 eV/Å. A learned potential proposes how the ions follow a strain or a field, and directions in which it slides are pinned. That can leave one cell's modulus a fifth too high. The moduli are Voigt's averages, an upper bound. Neighbours are counted within 1.32 times the cation's usual distance to its three nearest anions, and their means are over the cations. The mean bond length averages each kind of bond's median. The formation energy is from the elements' crystals and molecules, whose runs had their own cutoff and k-meshes, with no correction. The electrons' responses are plain r²SCAN's. The spectrum is of independent electrons on a finer mesh, with the empty bands raised by HSE06's shift. Tauc's line is fitted where α is 30,000 to 200,000 per cm, and no gap is given where it ends well below the cells' lowest transitions. The index is at 633 nm, from ε∞ in a finite field, with that spectrum's dispersion.", "check_against_measurements": {"summary": "Against measurements on dense films and bulk glasses of oxides and oxynitrides, this method's mean error, and its root-mean-square error in a change, were: density 1% low and 5% (45 cases); Young's modulus 18% low and 21% (29 cases); index 1% high and 3% (34 cases); dielectric constant κ 3% low and 37% (76 cases); Tauc gap 13% low and 23% (31 cases, and 1 with no value). Over amorphous materials of all sorts, they were 1% high and 2% for 50 bond lengths, and 1% high and 13% for 53 coordination numbers. No formation energy or thermal conductivity was compared.", "properties": {"density": {"bar": "met", "least_change_taken_as_resolved": "12%"}, "Young's modulus": {"bar": "missed, with an error in a change of 21% (23% among films), against a bar of 11% and 64% for predicting no change", "least_change_taken_as_resolved": "26%"}, "refractive index": {"bar": "missed, with an error in a change of 4.1% among films, against a bar of 3.5% and 19% for predicting no change", "least_change_taken_as_resolved": "7%"}, "dielectric constant κ": {"bar": "missed, with an error in a change of 37% (45% among films), against a bar of 15% and 90% for predicting no change", "least_change_taken_as_resolved": "57%"}, "Tauc gap": {"bar": "missed, with an error in a change of 23%, against a bar of 9% and 39% for predicting no change", "least_change_taken_as_resolved": "26%"}, "mean bond length": {"bar": "missed, with an error in a change of 2.7% among films, against a bar of 2% and 22% for predicting no change", "least_change_taken_as_resolved": "4%"}, "mean coordination number": {"bar": "missed, with an error in a change of 13% (15% among films), against a bar of 10% and 69% for predicting no change", "least_change_taken_as_resolved": "17%"}}}, "known_limit": "In the comparison with measurements, five of nine films with much La or Zr had a calculated κ of 1.6 to 1.8 times the measured one, though two of LaLuO₃ had a third too little. So a rise in κ that comes from adding either may not be real.", "atoms_in_the_cell": {"Al": 4, "Hf": 18, "O": 64, "Zr": 11}, "density_g_per_cm3": 7.737, "youngs_modulus_gpa": 148.129, "mean_coordination": 6.364, "mean_bond_length_angstrom": 2.089, "formation_energy_ev_per_atom": -3.656, "bulk_modulus_gpa": 122.681, "shear_modulus_gpa": 57.027, "failures": [], "structure_from_the_learned_potential": {"cubic_cell_side_angstrom": 10.512, "positions_angstrom": {"Al": [[5.171, 3.283, 2.781], [5.177, 1.275, 10.236], [10.457, 1.678, 3.684], [6.37, 9.471, 3.052]], "Hf": [[8.212, 4.077, 4.384], [4.06, 4.198, 6.302], [0.366, 3.019, 6.475], [3.341, 0.603, 2.366], [0.198, 9.844, 1.285], [3.741, 8.633, 10.169], [9.128, 5.65, 7.964], [0.328, 6.653, 0.491], [7.498, 5.018, 0.591], [0.777, 8.976, 8.678], [2.593, 7.605, 2.834], [9.085, 2.137, 9.975], [2.451, 3.768, 3.611], [5.62, 1.074, 4.879], [6.12, 9.432, 7.656], [7.101, 2.9, 7.694], [3.454, 8.065, 5.962], [5.75, 6.296, 3.277]], "O": [[1.659, 7.717, 4.822], [10.393, 1.185, 5.43], [0.561, 7.659, 2.263], [3.677, 2.322, 10.02], [9.559, 8.433, 0.257], [8.857, 5.799, 3.556], [9.651, 8.215, 4.478], [1.866, 5.462, 10.37], [2.395, 9.96, 5.904], [1.555, 2.054, 3.102], [2.235, 7.939, 7.686], [6.531, 2.773, 3.994], [6.975, 9.821, 1.45], [3.875, 6.604, 9.298], [2.185, 9.599, 3.053], [3.227, 4.248, 8.285], [7.712, 6.511, 9.566], [7.589, 9.186, 6.198], [7.507, 6.637, 7.212], [8.273, 4.072, 9.032], [4.807, 10.156, 3.432], [7.224, 0.28, 3.858], [7.059, 1.193, 6.525], [0.076, 6.917, 8.866], [6.852, 6.931, 1.443], [4.14, 7.328, 4.132], [4.932, 0.26, 8.608], [5.773, 8.356, 9.483], [10.403, 9.377, 6.877], [0.061, 4.048, 4.641], [7.908, 9.791, 8.711], [8.981, 2.492, 3.301], [4.613, 2.177, 6.433], [4.057, 2.04, 3.678], [3.64, 3.879, 1.823], [8.534, 3.848, 6.353], [2.271, 3.423, 5.633], [0.454, 4.598, 7.702], [5.137, 7.708, 7.092], [6.724, 7.984, 3.817], [3.148, 6.013, 6.402], [3.943, 7.636, 1.39], [4.276, 10.37, 0.627], [0.055, 0.183, 9.514], [9.439, 5.436, 0.822], [2.536, 10.143, 8.864], [1.823, 5.628, 3.122], [9.211, 1.954, 7.892], [5.628, 1.897, 1.515], [4.837, 10.014, 6.099], [5.65, 4.848, 10.074], [8.04, 3.069, 0.931], [6.754, 5.617, 4.829], [5.822, 4.473, 7.361], [6.719, 1.911, 9.404], [4.362, 4.519, 4.22], [1.699, 1.829, 7.621], [6.283, 4.614, 2.255], [9.137, 0.727, 0.977], [1.741, 0.588, 0.984], [10.274, 10.489, 3.157], [9.751, 6.323, 6.116], [1.665, 8.435, 0.035], [0.355, 2.874, 10.179]], "Zr": [[0.611, 9.536, 4.837], [7.986, 7.357, 5.35], [2.044, 5.929, 8.207], [7.524, 8.359, 0.148], [3.7, 4.443, 10.346], [1.719, 1.566, 9.712], [0.128, 6.253, 4.262], [7.599, 1.431, 2.153], [3.374, 0.673, 7.204], [8.826, 0.111, 7.101], [5.853, 6.282, 8.508]]}}, "structure_relaxed_by_dft": {"cubic_cell_side_angstrom": 10.47, "positions_angstrom": {"Al": [[5.155, 3.263, 2.8], [5.154, 1.248, 10.211], [10.395, 1.708, 3.711], [6.279, 9.438, 3.01]], "Hf": [[8.11, 4.074, 4.345], [4.059, 4.197, 6.255], [0.364, 3.023, 6.439], [3.301, 0.64, 2.325], [0.267, 9.731, 1.435], [3.747, 8.562, 10.122], [9.102, 5.625, 7.934], [0.356, 6.601, 0.487], [7.494, 4.975, 0.594], [0.755, 8.962, 8.694], [2.602, 7.566, 2.828], [9.05, 2.098, 9.904], [2.425, 3.746, 3.58], [5.579, 1.062, 4.872], [6.126, 9.415, 7.611], [7.048, 2.88, 7.647], [3.448, 8.047, 5.954], [5.727, 6.293, 3.217]], "O": [[1.664, 7.696, 4.79], [10.347, 1.185, 5.456], [0.538, 7.618, 2.266], [3.653, 2.293, 9.993], [9.613, 8.446, 0.212], [8.799, 5.788, 3.518], [9.617, 8.17, 4.434], [1.881, 5.434, 10.324], [2.386, 9.94, 5.872], [1.538, 2.013, 3.079], [2.258, 7.941, 7.707], [6.449, 2.785, 4.091], [6.938, 9.771, 1.425], [3.877, 6.557, 9.265], [2.097, 9.562, 2.929], [3.223, 4.215, 8.247], [7.731, 6.491, 9.535], [7.63, 9.159, 6.201], [7.494, 6.631, 7.189], [8.203, 4.063, 9.003], [4.713, 10.108, 3.411], [7.144, 0.276, 3.828], [7.016, 1.109, 6.56], [0.096, 6.881, 8.841], [6.849, 6.894, 1.431], [4.13, 7.319, 4.125], [4.897, 0.231, 8.594], [5.775, 8.309, 9.447], [10.369, 9.266, 6.858], [0.083, 3.993, 4.577], [7.878, 9.727, 8.742], [8.897, 2.464, 3.311], [4.628, 2.183, 6.451], [4.014, 2.04, 3.683], [3.645, 3.844, 1.81], [8.461, 3.872, 6.307], [2.278, 3.42, 5.601], [0.453, 4.578, 7.678], [5.136, 7.686, 7.058], [6.677, 7.978, 3.8], [3.128, 6.001, 6.376], [3.993, 7.559, 1.403], [4.236, 10.309, 0.627], [10.413, 0.295, 9.194], [9.432, 5.381, 0.828], [2.481, 10.146, 8.857], [1.818, 5.615, 3.066], [9.12, 2.035, 7.811], [5.599, 1.859, 1.541], [4.802, 9.966, 6.082], [5.655, 4.828, 10.048], [8.012, 3.016, 0.921], [6.703, 5.628, 4.811], [5.803, 4.486, 7.322], [6.684, 1.883, 9.37], [4.332, 4.523, 4.181], [1.698, 1.859, 7.564], [6.33, 4.554, 2.299], [9.164, 0.678, 0.95], [1.667, 0.589, 0.933], [10.179, 10.467, 3.218], [9.726, 6.29, 6.08], [1.701, 8.39, 0.073], [0.333, 2.893, 10.143]], "Zr": [[0.588, 9.502, 4.864], [7.954, 7.34, 5.318], [2.042, 5.913, 8.168], [7.552, 8.342, 0.116], [3.706, 4.426, 10.293], [1.688, 1.594, 9.644], [0.115, 6.233, 4.211], [7.611, 1.373, 2.107], [3.359, 0.682, 7.198], [8.862, 0.116, 7.166], [5.865, 6.263, 8.475]]}}, "run_times": ["melt and quench on the learned potential PET-MAD-S 1.6 (with VASP's single points, to correct its pressure), 6 runs (97 to 102 atoms): 4,467 to 7,463 s each on 4 vCPUs (AMD EPYC, Intel Xeon).", "r²SCAN+rVV10 relaxation in VASP, 6 runs (97 to 102 atoms): 217 to 664 s each on 16 vCPUs (AMD EPYC, Intel Xeon).", "r²SCAN response to a field in VASP, 4 runs (97 to 102 atoms): 978 to 1,454 s each on 16 vCPUs (AMD EPYC, Intel Xeon).", "r²SCAN+rVV10 force constants in VASP, 4 runs (97 to 102 atoms): 470 to 568 s each on 16 vCPUs (AMD EPYC, Intel Xeon).", "r²SCAN+rVV10 elastic constants in VASP, 6 runs (97 to 102 atoms): 749 to 1,445 s each on 16 vCPUs (AMD EPYC, Intel Xeon).", "HSE06 levels in VASP, 4 runs (97 to 102 atoms): 145 to 253 s each on 16 vCPUs (AMD EPYC, Intel Xeon).", "r²SCAN optical spectrum in VASP, 4 runs (97 to 102 atoms): 421 to 755 s each on 16 vCPUs (AMD EPYC, Intel Xeon)."]}